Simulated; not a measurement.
{"formula": "MnFeTe4", "space_group": "P2/m", "property": "magnetic moments under pressure", "method": {"name": "r²SCAN+rVV10, from cells of slightly less and more volume with the shape and atoms relaxed, at 0 K", "program": "dft", "known_error": "In our tests of r²SCAN on three strongly magnetic metals, the net moment's fall with pressure was within 12% of the measured one in two of them, but three times too small in YFe₂, and in 29 crystals whose d ln m/d ln V was 1 or more, another meta-GGA found no magnetic order in half, and typically differed by a factor of two in the rest."}, "notes": ["Its molecules, chains or layers are only weakly bound to one another, so the modulus, and any slope per GPa, is rough.", "The values leave out spin–orbit coupling.", "The remaining notes are on the crystal's structure and ground state.", "r²SCAN+rVV10 can give a metal moments that are too large, or that the real one lacks, and can choose the wrong order."], "caution": "Some of these results are doubtful; see the notes after them.", "structure": {"cell": {"a": 5.813, "b": 3.948, "c": 6.649, "beta": 89.67}, "sites": [["Mn", "1a", 0, 0, 0], ["Fe", "1f", 0, 0.5, 0.5], ["Te", "2m", 0.2464, 0, 0.342], ["Te", "2n", 0.2582, 0.5, 0.8301]], "relaxed_in": "r²SCAN+rVV10", "starting_structure": "a calculated one from the Alexandria database"}, "values": {"log_moment_slope_with_log_volume": 0.61, "hydrostatic_bulk_modulus_GPa": 37.7}, "ground_state": {"method": "r²SCAN+rVV10", "program": "dft", "energy_above_hull_meV_per_atom": 48, "magnetic_order": "ferromagnetic"}, "notes_on_the_results": {"notes": ["With 2% less and more volume (steps of 0.02 in ln V), and the shape and atoms relaxed, in the same magnetic order, the pressure changes by +0.80 and −0.70 GPa, which is a bulk modulus of 37.7 GPa. Each 1% of volume changes a by 0.58%, b by 0.19% and c by 0.23%, and the angles too.", "The integral of the spin density's size, which is 1.27 μB per atom, changes by −1.24% when squeezed and by +1.20% when stretched, so d ln m/d ln V is 0.61. The net moment changes by +0.013 and −0.018 μB per formula unit.", "Its elastic constants didn't settle whether the structure is mechanically stable, and these results are for it with its symmetry kept."]}, "run_times": {"this_property": ["r²SCAN+rVV10 relaxation in a fixed cell, 9 runs (6 atoms, 540 k-points, spin-polarised): from 17 s (2 steps) to 1.9 min (3 steps) on 16 vCPUs, summing to 8.6 min."]}}